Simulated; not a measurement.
{"formula": "LaInSe2", "space_group": "Amm2", "property": "piezoelectric response", "method": {"name": "r²SCAN+rVV10, from the Berry phases and stresses of strained cells, the Born charges and the vibrations at Γ, at 0 K, with the response to a field in r²SCAN", "program": "dft", "known_error": "In our tests of r²SCAN on three crystals like wurtzite, d₃₃ was 2 to 20% from the measured one, and a soft crystal's coefficients, or those whose electrons' and atoms' parts largely cancel, can be much further off."}, "caution": "The crystal's structure or ground state is in some doubt; see the notes after the results.", "structure": {"cell": {"a": 4.424, "b": 4.167, "c": 11.365}, "sites": [["La", "2a", 0, 0, 0], ["In", "2b", 0.5, 0, 0.2112], ["Se", "2a", 0, 0, 0.7139], ["Se", "2b", 0.5, 0, 0.4428]], "relaxed_in": "r²SCAN+rVV10", "starting_structure": "a calculated one from the Alexandria database"}, "values": {"largest_longitudinal_e_C_per_m2": null, "largest_longitudinal_d_pC_per_N": null, "largest_shear_d_pC_per_N": null, "size_of_hydrostatic_d_pC_per_N": null, "largest_longitudinal_g_mV_m_per_N": null, "largest_thickness_coupling_k2_percent": null, "largest_shear_thickness_coupling_k2_percent": null, "largest_clamped_film_e31f_C_per_m2": null, "largest_harvesting_figure_GPa": null, "e_C_per_m2": null, "d_pC_per_N": null}, "ground_state": {"method": "r²SCAN+rVV10", "program": "dft", "energy_above_hull_meV_per_atom": 22, "magnetic_order": "none"}, "notes_on_the_results": {"notes": ["No reliable coefficients were found. A vibration at Γ is imaginary, at 20i cm⁻¹, so in r²SCAN+rVV10 the crystal would distort, unless zero-point motion or heat holds it. The response to a strain is given only at a minimum. That vibration's kinetic energy is 71% In, 18% La and 10% Se. Moving the atoms along the vibration at 20i cm⁻¹ would lower the space group to Pm.", "The remaining notes are on the crystal's structure and ground state.", "In r²SCAN+rVV10, a gap as narrow as this crystal's is often half the real one, or less."]}, "run_times": {"this_property": ["r²SCAN+rVV10 finite-difference Γ-point phonons with their ground state, 2 runs (4 atoms): 78 s (420 k-points) and 2.9 min (1,440 k-points) on 16 vCPUs (Intel Xeon).", "r²SCAN DFPT permittivity and Born charges with their ground state (4 atoms, 420 k-points, further k-points of its own for the field's response): 45 s on 16 vCPUs (AMD EPYC).", "Together these used 79 vCPU-minutes."]}}